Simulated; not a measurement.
{"formula": "AcRuIrSi2", "space_group": "I-4m2", "property": "relaxed structure and formation energy", "method": {"name": "r²SCAN", "program": "dft", "known_error": "On alloys and other crystals with few anions or none in our tests, it missed measured formation enthalpies by 0.05 eV per atom and volumes by 1.5% on average."}, "notes": ["A learned potential took the relaxation's first steps, and DFT finished it. No distortion of lower symmetry was looked for, except any that an order of spins or orbitals brings, so the crystal may be unstable against one.", "The values with spin–orbit coupling rest on a further run, with no atom moved. All the others leave it out.", "The hull is built from a list of measured and predicted phases of these elements, in the same method. Most of those were relaxed by a learned potential and then loosely by DFT, which in a few left the potential's cell as it was.", "In our tests the cohesive energies of 22 transition metals missed by 0.4 eV per atom on average, and a compound carries its elements' errors in proportion.", "The states at the Fermi level are averaged over about 0.1 eV.", "The formation energy is relative to fcc Ac, hcp Ru, fcc Ir and diamond Si.", "Our list of phases has no other structure of this formula, so none was compared.", "Actinium has no stable isotope, so this crystal is radioactive."], "structure": {"cell": {"a": 4.211, "c": 10.672}, "sites": [["Ac", "2a", 0, 0, 0], ["Ru", "2c", 0, 0.5, 0.25], ["Ir", "2d", 0, 0.5, 0.75], ["Si", "4e", 0, 0, 0.3562]], "relaxed_in": "r²SCAN", "before_relaxation": {"source": "a calculated one from the Alexandria database", "space_group": "I-4m2", "cell": {"a": 4.23, "c": 10.555}, "sites": [["Ac", "2a", 0, 0, 0], ["Ru", "2c", 0, 0.5, 0.25], ["Ir", "2d", 0, 0.5, 0.75], ["Si", "4e", 0, 0, 0.3603]]}}, "values": {"formation_energy_eV_per_atom": -0.991, "energy_above_hull_meV_per_atom": 0, "cohesive_energy_eV_per_atom": 6.25, "band_gap_eV": 0.0, "states_at_fermi_level_per_eV_per_atom": 0.43, "unenhanced_sommerfeld_coefficient_mJ_per_K2_per_mol_of_atoms": 1.01, "density_g_per_cm3": 10.12, "volume_Å3_per_atom": 18.92, "magnetic_order": "none", "formation_energy_with_spin_orbit_eV_per_atom": -0.987, "band_gap_with_spin_orbit_eV": 0.0, "states_at_fermi_level_with_spin_orbit_per_eV_per_atom": 0.43, "dimensions_of_bonding": 3, "is_polar": false, "nearest_neighbours_Å": {"Ir–Si": 2.39, "Ru–Si": 2.39, "Ac–Si": 3.35}, "neighbours": {"Ac": "8 Si at 3.35 Å, 4 Ru at 3.40 Å and 4 Ir at 3.40 Å [2 more Si at 3.80 Å]", "Ru": "4 Si at 2.39 Å, 4 Ir at 2.98 Å and 4 Ac at 3.40 Å", "Ir": "4 Si at 2.39 Å, 4 Ru at 2.98 Å and 4 Ac at 3.40 Å", "Si": "2 Ru at 2.39 Å, 2 Ir at 2.39 Å, 1 Si at 3.07 Å and 4 Ac at 3.35 Å [1 more Ac at 3.80 Å]"}, "lowest_mixture_of_other_formulas": [{"formula": "Ac2Ru3IrSi4", "space_group": "P-4m2", "share_of_atoms": 0.667, "formation_energy_eV_per_atom": -0.943, "structure_is_by_analogy": true}, {"formula": "AcIr2Si2", "space_group": "P2_1/c", "share_of_atoms": 0.333, "formation_energy_eV_per_atom": -1.078, "structure_is_by_analogy": true}], "energy_above_that_mixture_meV_per_atom": -3}, "notes_on_the_results": {"notes": ["The relaxed crystal is itself among the listed phases, one from Alexandria.", "No lower state came from starting with parallel or opposed spins."]}, "run_times": {"relaxation_and_ground_state": ["The learned potential PET-MAD, first guess at the structure, which DFT may not use (5 atoms): 12 s on 4 vCPUs (Intel Xeon).", "r²SCAN single point, 10 runs: from 13 s (5 atoms, 392 k-points, light settings) to 2.5 min (10 atoms, 200 k-points, spin-polarised, light settings) on 4 vCPUs (Intel Xeon), summing to 7.8 min.", "r²SCAN single point (10 atoms, 288 k-points, spin-polarised, light settings): 35 s on 16 vCPUs (Intel Xeon).", "r²SCAN relaxation (5 atoms, 400 k-points, 6 steps): 1.9 min on 4 vCPUs (Intel Xeon).", "r²SCAN single point with band energies (5 atoms, 512 k-points, bands at 210 k-points): 66 s on 4 vCPUs (Intel Xeon).", "r²SCAN single point with density of states (5 atoms, 243 k-points, 1,944-point k-mesh for the density of states): 23 s on 4 vCPUs (Intel Xeon).", "r²SCAN+SOC single point with density of states (5 atoms, 243 k-points, 1,944-point k-mesh for the density of states): 31 s on 16 vCPUs (Intel Xeon).", "Together these used 63 vCPU-minutes."]}}